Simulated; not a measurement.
{"formula": "CaMgSe2", "space_group": "R-3m", "property": "point defect", "of": {"defect": "La on Ca's site"}, "method": {"name": "r²SCAN supercell at one k-point, searched from several starting structures in PBEsol, corrected for its size, and set against HSE06's band edges", "program": "VASP 6.6.1, with our DFT code for the band edges and the permittivity, and pydefect 0.10.1 for the correction"}, "notes": ["Charges from +1 to −3 were calculated, in a supercell of 48 atoms whose images lie 10.7 Å apart. There, at one mean-value k-point, away from Γ, VASP relaxed 18 defect structures with PBEsol, and then, with r²SCAN, the best at each charge that the defect held. A relaxation stops, often at its first step in the second functional, once it is predicted to gain under 4 meV more in the first or 8 meV in the second, and that gain is counted. One that runs out of steps may have up to 50 meV left. The size correction (after Kumagai and Oba) uses a static permittivity of 13.6 to 13.7 by axis.", "Where La has a partly filled d or f shell, its levels are less sure, since r²SCAN misplaces such a shell.", "The remaining notes are on the crystal's structure and ground state.", "The gap in r²SCAN is typically 20 to 30% too narrow, by our tests."], "caution": "Some of these results are doubtful; see the notes after them.", "structure": {"cell": {"a": 4.034, "c": 19.771}, "sites": [["Ca", "3a", 0, 0, 0], ["Mg", "3b", 0, 0, 0.5], ["Se", "6c", 0, 0, 0.2433]], "relaxed_in": "r²SCAN", "starting_structure": "a calculated one from the Alexandria database"}, "values": {"host_band_gap_eV": 3.37, "stable_charges": [1, 0], "further_charges_may_be_stable": true, "transition_levels": [{"charges": "+1/0", "above_valence_band_eV": null, "below_conduction_band_eV": null}], "formation_energy_with_fermi_level_at_valence_band_top_eV": {"+1": -1.93, "0": null, "-1": 4.46, "-2": 8.14}, "formation_energy_with_fermi_level_in_mid_gap_eV": -0.25, "growth_for_these_energies": {"favours_the_defect": "most", "chemical_potentials_from_elements_at_0_K_eV": {"La": -1.57, "Ca": -1.7}, "in_equilibrium_with": ["the phases into which the crystal would decompose, in its place", "solid CaSe from the Materials Project", "solid LaSe from the Materials Project"]}, "unpaired_electrons": {"+1": 0, "0": 1}}, "ground_state": {"method": "r²SCAN", "program": "our DFT code", "energy_above_hull_meV_per_atom": 27, "magnetic_order": "none"}, "notes_on_the_results": {"notes": ["Aligned by the mean electrostatic potential, HSE06's valence-band top lies 0.31 eV below r²SCAN's, and its conduction-band bottom 0.15 eV above r²SCAN's, whose gap is 2.90 eV with the supercell's settings. Unless it is said below, a deep level stays put while those edges move, so its depth changes by that edge's shift.", "It isn't known whether the defect can turn negative.", "At a charge of +1, it has 6 Se at 2.96 Å, where Ca had 6 Se at 2.93 Å. At a charge of 0 the defect has the localised electron. 51% of its orbital is on one La, with 13% in all on two Ca nearby. The La's 6 bonds to Se, of 2.96 Å, lengthen by between 0.02 and 0.05 Å.", "These energies put the crystal 27 meV per atom above its competing phases of other formulas, which is within the functional's error, so it is taken as level with them, which narrows the chemical potentials' range or fixes them.", "The following capture's numbers are only for information, and aren't settled, since the energy of one of its two charges isn't. At a charge of 0 the defect can capture a hole from the valence-band top, which frees 2.93 eV. The atoms then move, by 1.5 amu^½ Å in mass-weighted distance, and give 0.30 eV to phonons, so the emission peaks at 2.64 eV. Of that relaxation, 0.19 eV is the correction for the cell's size, mostly for the ions' polarisation beyond it. The motion and its forces are only those within the cell. By the forces that set off that motion, the phonons' mean energy is 27 meV, and so the Huang–Rhys factor is 11. That makes the band 0.21 eV wide at half its height in the cold, and 0.30 eV at 300 K. The two states' parabolas cross 5.9 eV up, which is the classical barrier to capture without light. Any error in HSE06's gap passes into these energies.", "At a charge of 0 the electron settles on La, whose empty 4f levels r²SCAN puts too low, so that charge's energy and levels aren't settled.", "These numbers aren't settled, and are only for information. With the Fermi level at the valence-band top, the formation energy came out at 1.00 eV at a charge of 0. A localised carrier's energy is from an orbital of the distorted cell without it, and moves with its band edge from r²SCAN to HSE06. Counted from the valence-band top, the runs put the level (+1/0) at 2.93 eV.", "With the Fermi level at the valence-band top, the formation energy is 12.29 eV at a charge of −3. By these runs that charge is never stable, and in a larger cell the defect may not keep it.", "With the Fermi level less than 1.93 eV above the valence-band top its energy is below zero, so it would form until it had pushed the Fermi level back.", "Only the nearest neighbours are listed, so longer bonds may be left out. HSE06 often makes so wide a gap too narrow, by a few tenths of an eV or, in the widest, by over 2 eV, so levels may lie further from one edge or both than is given, and one just inside the true gap may be missed. The edges' error also passes into the formation energies of charged states, and of those with a shallow or localised carrier."], "on_the_method": {"known_error": "Twenty donors' levels were 0.15 eV from measured ones on average, but the seven deeper than 0.1 eV were 0.4 off and the worst 1.4; formation energies were 0.5 eV off for Schottky and Frenkel pairs, nearly all in halides, and a like calculation of neutral oxygen vacancies was 0.8 eV off."}}, "run_times": {"this_property": ["Our DFT code, r²SCAN single point (4 atoms, 108 k-points): 3 s on 4 vCPUs (Intel Xeon).", "Our DFT code, HSE06 single point (4 atoms, 108 k-points): 6 s on 16 vCPUs (Intel Xeon).", "Our DFT code, r²SCAN single point with band energies (4 atoms, 196 k-points, bands at 4 k-points): 4 s on 4 vCPUs (Intel Xeon).", "Our DFT code, r²SCAN DFPT Γ-point phonons, permittivity and Born charges with their ground state (4 atoms, 108 k-points, further k-points of its own for the field's response): 26 s on 4 vCPUs (AMD EPYC).", "pydefect, finite-size charge corrections, 27 runs: 2 to 3 s each on 4 vCPUs (AMD EPYC), summing to 72 s.", "Its runs, timed or not, include those on the perfect crystal, and any on an element, but not those behind its hull of competing phases."]}}